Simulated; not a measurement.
{"formula": "SrCd2Sb2", "space_group": "P-3m1", "property": "relaxed structure and ground state", "method": {"name": "PBE+D3", "program": "dft", "in_general": "The crystal is relaxed with density functional theory in a plane-wave PAW code, using PBE+D3, with spin. That is PBE, a GGA functional, with the D3(BJ) correction for dispersion forces. DFT starts from a learned potential's guess (PET-MAD or PET-OMat) where that lies near the starting structure, and from the starting structure too where the guess goes far. A few collinear magnetic orders are tried wherever a moment survives, and the relaxation keeps the starting symmetry unless such an order lowers it. All this is at 0 K, for perfectly ordered crystals, without zero-point energy, spin–orbit coupling or a Hubbard U."}, "structure": {"cell": {"a": 4.716, "c": 7.731}, "sites": [["Sr", "1a", 0, 0, 0], ["Cd", "2d", "1/3", "2/3", 0.3685], ["Sb", "2d", "1/3", "2/3", 0.7535]], "relaxed_in": "PBE+D3", "starting_structure": "a measured one from the Crystallography Open Database", "before_relaxation": {"space_group": "P-3m1", "cell": {"a": 4.709, "c": 7.822}, "sites": [["Sr", "1a", 0, 0, 0], ["Cd", "2d", "1/3", "2/3", 0.3692], ["Sb", "2d", "1/3", "2/3", 0.7492]]}}, "values": {"volume_Å3_per_atom": 29.78, "density_g_per_cm3": 6.2, "formation_energy_eV_per_atom": -0.495, "band_gap_eV": 0.05, "least_direct_gap_eV": 0.16, "magnetic_order": "none"}, "measured": ["Measured at an unlisted temperature: a = 4.709 Å and c = 7.822 Å (Zeitschrift für Naturforschung B 33, 382, 1978; COD 7221362). The relaxed volume is 0.9% smaller. In the measured cell, the relaxed fractional coordinates put every atom within 0.04 Å of its measured place."], "notes_on_the_results": {"notes": ["Relaxed SrCd₂Sb₂: space group P-3m1, 5 atoms in the primitive cell, 29.78 Å³ per atom, 6.20 g/cm³", "Neighbours: Sr has 6 Sb at 3.32 Å [octahedron]. Cd has 4 Sb (3 at 2.88 and 1 at 2.98 Å) and 3 Cd at 3.40 Å. Sb has 4 Cd (3 at 2.88 and 1 at 2.98 Å) and 3 Sr at 3.32 Å. The shortest Sr–Cd distance is 3.94 Å.", "Formation energy: −0.495 eV per atom, from fcc Sr (space group Fm-3m), hcp Cd (space group P6_3/mmc) and rhombohedral Sb (space group R-3m).", "Magnetism: no moments. No lower state came from starting with parallel spins.", "Band gap (PBE+D3): 0.05 eV, indirect, from Γ to a point near k = (0, 0, 0.22). At their nearest, the two edges' k-points lie 0.18 Å⁻¹ apart. The least direct gap is 0.16 eV, at a point near k = (0, 0, 0.11). Here k is in the reciprocal axes of the conventional cell."]}, "run_times": {"this_calculation": ["PBE+D3 single point, 5 runs (5 atoms): from 6 s (288 k-points, light settings) to 11 s (756 k-points) on 4 vCPUs (Intel Xeon), summing to 42 s.", "PBE+D3 relaxation (5 atoms, 288 k-points, 5 steps): 16 s on 4 vCPUs (Intel Xeon).", "PBE+D3 single point with band energies, 3 runs (5 atoms, 375 k-points): from 9 s (bands at 15 k-points) to 26 s (bands at 191 k-points) on 4 vCPUs (Intel Xeon), summing to 44 s.", "s-dftd3, D3 dispersion energies at several volumes (5 atoms): 1 s on 4 vCPUs (AMD EPYC).", "Together these used 6.9 vCPU-minutes."]}}